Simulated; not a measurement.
{"formula": "SiO2", "space_group": "I-42d", "property": "electronic permittivity and Born charges", "method": {"name": "HSE06 perturbation theory, with the ions held, on the structure from r²SCAN", "program": "dft", "known_error": "In our tests of HSE06 on 19 crystals without moments, the electronic permittivity was typically 2% from the measured one, and at worst 35% too low."}, "notes": ["The indices and the reflectance, at normal incidence, hold well below the gap and above the vibrations, and the polarisability is by Clausius and Mossotti's relation. A single permittivity is a mean over directions, and the single index and the reflectance follow from the mean electronic permittivity. The principal indices are listed lowest first, and the birefringence is their spread.", "Tensors have x along a and y in the plane of a and b, and a Born tensor is that of the atom at its site's listed position, with a row for each direction of the field.", "The structure's stability wasn't tested in HSE06.", "The remaining notes are on the crystal's structure and ground state.", "A real form can lie above another if it is made at high pressure or temperature. DFT can also misrank two forms, as r²SCAN puts rutile above anatase, and hcp Co above bcc.", "The gap in r²SCAN is typically 20 to 30% too narrow, by our tests."], "caution": "The crystal's structure or ground state is in some doubt; see the notes after the results.", "structure": {"cell": {"a": 4.949, "c": 7.313}, "sites": [["Si", "4a", 0, 0, 0], ["O", "8d", 0.0977, 0.25, 0.125]], "relaxed_in": "r²SCAN", "starting_structure": "a calculated one from the Materials Project"}, "values": {"electronic_permittivity": 2.12, "refractive_index": 1.46, "principal_refractive_indices": [1.454, 1.454, 1.457], "birefringence": 0.003, "reflectance_below_the_gap": 0.034, "electronic_polarisability_Å3_per_formula_unit": 2.9, "electronic_permittivity_tensor": [[2.11, 0, 0], [0, 2.11, 0], [0, 0, 2.12]], "born_charges_e": [{"site": "Si", "mean": 3.34, "tensor": [[3.32, -0.36, 0], [0.36, 3.32, 0], [0, 0, 3.39]]}, {"site": "O", "mean": -1.67, "tensor": [[-1.09, 0, 0], [0, -2.22, -0.89], [0, -0.87, -1.7]]}]}, "measured": ["Measured on SiO2 (amorphous): electronic permittivity 2.13 (293 K, square of refractive index).", "Measured on SiO2 (amorphous): electronic permittivity 2.13.", "Measured on SiO2 (amorphous): electronic permittivity 2.25.", "Measured on SiO2 (amorphous): refractive index 1.46 (glass).", "Measured on SiO2 (quartz, P3121): refractive index 1.547 (single crystal, at 589 nm).", "Measured on SiO2 (quartz, P3121): refractive index 1.55 (visible range).", "Measured on SiO2 (quartz, P3121): size of the birefringence 0.009 (approximate value).", "Measured on SiO2 (quartz (amethyst), P3121): size of the birefringence 0.009 (single crystal)."], "ground_state": {"method": "r²SCAN", "program": "dft", "energy_above_hull_meV_per_atom": 6, "magnetic_order": "none"}, "notes_on_the_results": {"notes": ["The remaining notes are on the crystal's structure and ground state.", "The crystal lies 6 meV per atom above another structure of this formula, a measured one (COD 9005017) in space group P3_221."]}, "run_times": {"this_property": ["HSE06 single point (6 atoms, 3×3×3 k-mesh): 3 s on 16 vCPUs (AMD EPYC).", "HSE06 DFPT permittivity and Born charges with their ground state (6 atoms, 3×3×3 k-mesh, 4×4×4 k-mesh for the field's response in a reduced basis, 3×3×3 k-mesh for the exact exchange in that response): 3.0 min on 16 vCPUs (AMD EPYC).", "Together these used 48 vCPU-minutes."]}}